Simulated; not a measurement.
{"formula": "CsSrGaSe3", "space_group": "Cmcm", "property": "relaxed structure and formation energy", "method": {"name": "r²SCAN+rVV10", "program": "dft"}, "notes": ["A learned potential took the relaxation's first steps, and DFT finished it. No distortion of lower symmetry was looked for, except any that an order of spins or orbitals brings, so the crystal may be unstable against one.", "The hull is built from a list of measured and predicted phases of these elements, in the same method. Most of those were relaxed by a learned potential and then loosely by DFT, which in a few left the potential's cell as it was.", "A label such as Se1 counts that element's sites, in the structure's order.", "The formation energy is relative to bcc Cs, fcc Sr (ferromagnetic in r²SCAN+rVV10, unlike the real metal; the moments lower that metal by about 8 meV per Sr atom), α-Ga and trigonal Se.", "Our list of phases has no other structure of this formula, so none was compared.", "The gap in r²SCAN+rVV10 is typically 20 to 30% too narrow, by our tests."], "values": {"formation_energy_eV_per_atom": -1.513, "energy_above_hull_meV_per_atom": 71, "cohesive_energy_eV_per_atom": 3.82, "band_gap_eV": 1.55, "gap_is_direct": true, "least_direct_gap_eV": 1.55, "density_g_per_cm3": 4.4, "volume_Å3_per_atom": 33.17, "magnetic_order": "none", "dimensions_of_bonding": 3, "is_polar": false, "nearest_neighbours_Å": {"Ga–Se": 2.36, "Sr–Se": 3.05, "Cs–Se": 3.66}, "neighbours": {"Cs": "8 Se (6 at 3.66 and 2 at 4.26 Å), 2 Ga at 4.01 Å and 2 Cs at 4.23 Å [1 more Se at 4.94 Å]", "Sr": "6 Se (2 at 3.05 and 4 at 3.08 Å) [SrSe₆ octahedron, angles 82 to 98°]", "Ga": "4 Se (2 at 2.36 and 2 at 2.61 Å) [GaSe₄, with angles of 108 and 118°]", "Se1": "2 Ga at 2.61 Å (108° apart), 2 Sr at 3.05 Å and 2 Cs at 3.66 Å", "Se2": "1 Ga at 2.36 Å, 2 Sr at 3.08 Å and 3 Cs (2 at 3.66 and 1 at 4.26 Å)"}, "shortest_distances_of_other_pairs_Å": {"Sr–Ga": 3.73}, "lowest_mixture_of_other_formulas": [{"formula": "CsGaSe2", "space_group": "C2/c", "share_of_atoms": 0.667, "formation_energy_eV_per_atom": -1.182, "structure_is_from": "Alexandria"}, {"formula": "SrSe", "space_group": "Fm-3m", "share_of_atoms": 0.333, "formation_energy_eV_per_atom": -2.388, "structure_is_from": "the Materials Project"}], "energy_above_that_mixture_meV_per_atom": 71}, "structure": {"cell": {"a": 4.232, "b": 15.849, "c": 11.868}, "sites": [["Cs", "4c", 0, 0.2661, 0.25], ["Sr", "4a", 0, 0, 0], ["Ga", "4c", 0, 0.551, 0.25], ["Se", "4c", 0, 0.9542, 0.25], ["Se", "8f", 0, 0.3725, 0.5798]], "relaxed_in": "r²SCAN+rVV10", "before_relaxation": {"source": "a calculated one from the Open Quantum Materials Database", "space_group": "Cmcm", "cell": {"a": 4.302, "b": 16.277, "c": 12.142}, "sites": [["Cs", "4c", 0, 0.2602, 0.25], ["Sr", "4a", 0, 0, 0], ["Ga", "4c", 0, 0.547, 0.25], ["Se", "4c", 0, 0.9524, 0.25], ["Se", "8f", 0, 0.3769, 0.5823]]}}, "notes_on_the_results": {"notes": ["Through its 6 Se, Sr shares edges with 2 Sr and 4 Ga, and corners with 2 Sr (Sr–Se–Sr 153°). Through its 4 Se, Ga shares edges with 4 Sr, and corners with 2 Ga (Ga–Se–Ga 108°). That count leaves out Cs.", "No moments survive from a start with parallel spins.", "The band gap is direct, at Γ."], "on_the_method": {"known_error": "On compounds with a large volume per atom in our tests, it missed measured formation enthalpies by 0.06 eV per atom and volumes by 1.7% on average. Its competing phases and elements may have used any of our builds. Put on one zero, their energies agreed within 0.13 meV per atom in nine of ten, but about one magnetic run in fifty ended in another state."}}, "run_times": {"relaxation_and_ground_state": ["The learned potential PET-MAD, first guess at the structure, which DFT may not use (12 atoms): 15 s on 4 vCPUs (AMD EPYC).", "r²SCAN+rVV10 single point, 2 runs (12 atoms): 33 s (120 k-points) and 34 s (24 k-points, spin-polarised) on 4 vCPUs (Intel Xeon).", "r²SCAN+rVV10 relaxation (12 atoms, 24 k-points, 7 steps): 40 s on 4 vCPUs (Intel Xeon).", "r²SCAN+rVV10 single point with band energies (12 atoms, 24 k-points, bands at 49 k-points): 10 s on 16 vCPUs (Intel Xeon).", "r²SCAN+rVV10 single point with band energies (12 atoms, 24 k-points, bands at 4 k-points): 19 s on 4 vCPUs (Intel Xeon).", "Together these used 12 vCPU-minutes."]}}